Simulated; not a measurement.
{"formula": "Zr8N7", "space_group": "C2/m", "property": "surface energy and work function", "of": {"face": "(1 1 0)", "terminations": ["2 Zr, with 2 N at 0.68 Å, 2 Zr at 1.39 Å and 2 N at 2.06 Å beneath it as cut", "N, with 2 Zr at 0.71 Å beneath it as cut"]}, "method": {"name": "r²SCAN on a slab", "program": "dft", "known_error": "In our r²SCAN tests, work functions were 0.2 eV too low on average and up to 0.7 (37 faces of 16 crystals), and five elements' mean surface energies within 21% of measurement; compounds' are untested."}, "notes": ["The surface stress is rough: in our test on one face of a metal, it went from 0.8 to 1.9 N/m with the mesh and the thickness.", "The cut breaks 40.1 Zr–Zr (3.17 to 3.33 Å) and 20.1 Zr–N (2.29 to 2.31 Å) bonds per nm², for the two new faces together.", "The slab's two sides differ, so its energy and stress are their means, and any pair of numbers is in the order of the terminations.", "The slab is bare and stoichiometric. A learned potential (PET-OMat) chose its cut and starting positions, from which r²SCAN relaxed it, with its middle held. A reconstruction may have been missed, and no other thickness was tried."], "values": {"mean_surface_energy_J_per_m2": 2.25, "work_function_eV": [3.37, 3.44], "mean_tensile_surface_stress_averaged_over_directions_N_per_m": 1.2, "outer_atoms_move_out_from_slab_middle_A": [{"Zr": -0.16}, {"N": -0.2}]}, "structure": {"cell": {"a": 11.255, "b": 6.495, "c": 5.617, "beta": 109.68}, "sites": [["Zr", "4i", 0.1248, 0, 0.749], ["Zr", "4i", 0.3722, 0, 0.2579], ["Zr", "8j", 0.1273, 0.2441, 0.2563], ["N", "2a", 0, 0, 0], ["N", "4e", 0.25, 0.25, 0], ["N", "4h", 0, 0.2486, 0.5], ["N", "4i", 0.249, 0, 0.4987]], "relaxed_in": "r²SCAN", "starting_structure": "a calculated one from the Open Quantum Materials Database", "slab": {"atoms": 30, "thickness_A": 11.1, "surface_cell": {"a": 5.62, "b": 6.5, "gamma": 73.0}}}, "ground_state": {"method": "r²SCAN", "program": "dft", "energy_above_hull_meV_per_atom": 1, "magnetic_order": "none"}, "notes_on_the_results": {"notes": ["Another cut of this face gives 2.22 J/m²."]}, "run_times": {"this_property": ["The learned potential PET-OMat, first guess at the structure, which DFT may not use (15 atoms): 12 s on 4 vCPUs (AMD EPYC).", "The learned potential PET-OMat, screening and relaxations of candidate slabs, 3 runs (at most 112 atoms): from 37 s (1 face) to 2.4 min (16 faces) on 16 vCPUs (Intel Xeon), summing to 3.9 min.", "r²SCAN relaxation in a fixed cell (45 atoms, 36 k-points, cell with vacuum, 6 steps): 5 s on one H100 GPU.", "r²SCAN relaxation in a fixed cell, 4 runs (cell with vacuum): from 43 s (30 atoms, 42 k-points, 5 steps) to 91 s (60 atoms, 21 k-points, 6 steps) on 16 vCPUs (AMD EPYC), summing to 4.8 min.", "r²SCAN single point (45 atoms, 81 k-points, cell with vacuum): 5.6 min on 4 vCPUs (Intel Xeon Platinum 8488C).", "r²SCAN single point, 8 runs: from 39 s (15 atoms, 1,080 k-points) to 1.7 min (30 atoms, 600 k-points) on 16 vCPUs (AMD EPYC), summing to 9.5 min.", "r²SCAN single point (15 atoms, 1,215 k-points): 4 s on one H100 GPU.", "Together these used 5.2 vCPU-hours and 9 s of an H100.", "These runs were for 5 cuts of its faces together."]}}